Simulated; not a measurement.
{"formula": "Rb2RuBr6", "space_group": "Fm-3m", "property": "magnetic ground state among collinear orders", "method": {"name": "r²SCAN+rVV10", "program": "dft", "known_error": "On insulators without a U in our tests, it told rightly whether a magnet has a net moment or is an antiferromagnet in 124 of 135, missed measured ordered moments by 0.4 μB on average, and gave an order to 9 of 22 that really have none. Its competing phases and elements may have used any of our builds. Put on one zero, their energies agreed within 0.13 meV per atom in nine of ten, but about one magnetic run in fifty ended in another state."}, "notes": ["The moments are spins alone, and a site's is that within a sphere whose radius is about 0.4 of its atom's shortest bond. That holds only a third to three quarters of a 4d or 5d ion's spin.", "Without a U, the gap in r²SCAN+rVV10 of a compound with moments on an open d shell can be several times too narrow."], "caution": "Some of these results are doubtful; see the notes after them.", "values": {"magnetic_order": "ferromagnetic", "kind_of_order_is_decided_in_this_method": false, "net_moment_μB_per_formula_unit": 2.0, "magnetisation_T": 0.085, "site_moments_μB": {"Ru": 1.42, "Br": 0.04}, "list_of_orders_from_another_structure_or_filling": [{"order": "parallel spins", "energy_meV_per_magnetic_atom": 0}, {"order": "spins opposed in 2/3 of the Ru–Ru pairs at 7.29 Å", "energy_meV_per_magnetic_atom": 2.6}, {"order": "spins opposed in 1/3 of the Ru–Ru pairs at 7.29 Å", "energy_meV_per_magnetic_atom": 6.2}, {"order": "spins opposed in all of the Ru–Ru pairs at 7.29 Å", "energy_meV_per_magnetic_atom": 69}]}, "structure": {"cell": {"a": 10.33}, "sites": [["Rb", "8c", 0.25, 0.25, 0.25], ["Ru", "4a", 0, 0, 0], ["Br", "24e", 0.2412, 0, 0]], "relaxed_in": "r²SCAN+rVV10", "starting_structure": "a calculated one, made by putting other elements into a structure from the Materials Project or the Crystallography Open Database and relaxing it with the learned potential PET-OMat"}, "ground_state": {"method": "r²SCAN+rVV10", "program": "dft", "energy_above_hull_meV_per_atom": 0}, "notes_on_the_results": {"notes": ["By their coarse meshes of k-points, the list's energies can be several meV off.", "The runs in the list of orders had another structure, spin state or filling of the orbitals than the ground state, so their energies don't measure the coupling of its spins.", "The magnetic order is undecided, since the lowest states are too close to rank with confidence. One of them has opposed spins and no net moment, and the values are for another.", "This is the lowest state found from 13 collinear starts. The list's distances and energies, per Ru, are from rougher runs with fewer k-points, on one structure close to the final one. With the two compared states relaxed and with the full k-points, the best other state (spins opposed in half of the pairs at 7.29 Å) lies 0.1 meV per Ru higher. In the rougher runs, an opposed order at +2.6 meV per Ru has a gap in r²SCAN+rVV10 that is 0.12 eV wider than parallel spins'.", "Parallel spins gain 82 meV per Ru on leaving the crystal's symmetry, under which the electrons share a degenerate level's orbitals equally. That comes from filling some of those orbitals rather than others, together with the distortion, and mostly from the filling if the atoms hardly move.", "A distortion to a lower symmetry strains the crystal by up to 0.4%, which is averaged out in the structure that is given.", "The ground state leaves out spin–orbit coupling, which is strong on Ru, and can change or remove the moments, and with them the order and any gap."]}}